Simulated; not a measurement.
{"step": "Al(Cp)* → Al* + (Cp)*", "abbreviations": {"Cp": "cyclopentadienyl, C5H5"}, "face": "NiAl(100)", "about": "Part of a network of reactions for the thermal atomic layer deposition of NiAl on itself. The slab was cut from the crystal at rev-vdW-DF2's lattice (a = 2.881 Å), and is 8.6 Å thick, with its lowest 57% of atoms held and Al outermost. In rev-vdW-DF2 its surface energy is 26% above that of the lowest face that was tried, (110), at chemical potentials midway between those of the film's equilibria with its two neighbouring solids. In rev-vdW-DF2's tests of this slab with Cl, CO and an adatom, a finer k-mesh than the energies' moved an energy of adsorption by up to 0.02 eV (1.4%), a wider cell (where the site was the same) by 0.007 eV (0.4%), and more held layers by 0.03 eV (1.9%), where the percentages are of those energies' mean size.", "method": "Plane-wave PAW DFT in our DFT code. rev-vdW-DF2 made the structures and vibrations, from starts that learned potentials proposed, and r²SCAN+rVV10, optB88-vdW and RPBE are single points on those structures. optB88-vdW is close kin to rev-vdW-DF2, so their agreement shows little, and RPBE has no dispersion, so it binds large fragments too weakly. A star marks what is adsorbed. Each fragment is alone in its cell on a clean face, where a film that grows is crowded and rough. Energies are electronic, with no zero-point energy unless they say so. The slab is Al48Ni36, with its lowest 48 atoms held, in a cell of 1.00 nm² by 25 Å, with a dipole correction. Its k-mesh is 2×2 shifted for structures and 3×3 shifted for energies, which are extrapolated from a Gaussian smearing of 0.2 eV. Each energy had a search for lower electronic states. rev-vdW-DF2's also tested for a magnet, and the other methods have spin only where it found one. Wavenumbers are with the slab held still, so by the reduced mass the stretch of a bond to one of its atoms is too low, by up to about half where that atom is much the lighter. Reactants and products are each at their lowest found, and apart, from runs that aren't among those timed here. Free molecules and solids were relaxed in rev-vdW-DF2 too, in cells and meshes of their own, and each method has one cutoff for them and the slab. Atoms count as bonded within 1.22 times the sum of their covalent radii plus 0.1 Å, and hollows of different stacking aren't told apart.", "search": "The learned potential PET-MAD began 32 scans, and refined the lowest, which it also tried at 24 other places. Another learned potential climbed from 32 copies of the lowest tops. A second search began from a low pose of Al(Cp)* that DFT had relaxed. DFT tried 4 of the lowest paths, and a lower one may exist. Moves between sites and conformers are taken to be faster than the step. One calculator jumped between all these structures, which is the likely cause of any warning on its trajectory's energy.", "known_errors": ["Against 15 barriers of small molecules on Ru, Rh, Ir and NiAl, derived from measurements (three are those of functionals that match molecular beams, one of them RPBE), the mean absolute error was 0.41 eV (46% of the mean size) in rev-vdW-DF2, 0.50 (55%) in r²SCAN+rVV10, 0.35 (39%) in optB88-vdW and 0.16 (18%) in RPBE. On average rev-vdW-DF2 put the 7 from the gas 0.56 eV (77%) too low, the 5 splittings on the surface 0.29 eV (31%) too low and the 3 recombinations 0.28 eV (22%) too high. In rev-vdW-DF2, 29 differences between them of over 0.2 eV (0.87 on average) were 58% off, and 86% had the right sign. So rev-vdW-DF2 missed our pass mark (0.2 eV and 25%, with differences under 50% off and 85% right in sign). RPBE met it. Trends between faces are barely tested. No measured case had a halogen, a precursor or a large ligand, or was on Mo or a silicide.", "In all 26 whole reactions that were checked against tabulated enthalpies (of metal halides, carbonyls and RuO₄), all four methods put the way from the gaseous precursor to the film too far uphill, by a mean 1.6 to 1.9 eV a molecule (47% to 57% of the mean size). Their spread doesn't show this error, and how it's shared among the steps is unknown.", "A random 162 steps were searched again on PET-MAD alone, about three times as hard and from another seed. In rev-vdW-DF2 its top was over 0.1 eV lower (about 14% of a typical barrier) in 24, and that much higher in 11. Only 10 of the lower ones were converged saddles that lead to the products, and those were at most 0.5 eV lower.", "As a test of the program alone, VASP made r²SCAN+rVV10 single points on the same structures for 1099 steps of smaller fragments without spin. Its barriers differed from our DFT code's by a mean 0.004 eV (0.6% of their mean size), and by at most 0.03."], "outcome": "The top is a saddle that was converged on DFT's forces, with a negative curvature along its mode. DFT relaxations from its two sides gave the structures before and after it. Those could stop at 0.05 eV/Å, so either may be a shelf and no true minimum.", "top_above_the_reactants_eV": {"rev-vdW-DF2": 0.59, "r²SCAN+rVV10": 0.6, "optB88-vdW": 0.6, "RPBE": 0.51, "range": "0.09 eV, 16% of their mean size (0.01 eV without RPBE)"}, "top_above_the_free_molecule_eV": {"rev-vdW-DF2": -1.98, "r²SCAN+rVV10": -2.19, "optB88-vdW": -2.01, "RPBE": -0.87, "range": "1.32 eV, 75% of their mean size (0.21 eV without RPBE)", "signs": "agree"}, "reaction_energy_eV": {"rev-vdW-DF2": -0.95, "r²SCAN+rVV10": -1.11, "optB88-vdW": -0.94, "RPBE": -1.07, "range": "0.17 eV, 17% of their mean size (0.17 eV without RPBE)", "signs": "agree"}, "rates": {"about": "By transition-state theory, at kT/h over the highest in free energy of the top and the two sides, with no tunnelling, diffusion or count of equivalent paths. Where two fragments meet, a constant is per site, and is to be multiplied by both coverages. The adsorbate's atoms vibrate harmonically on a rigid slab, with imaginary modes and those under 50 cm⁻¹ raised to that, which understates the entropy of what is loosely bound.", "°C": [200, 300, 400], "forward": {"rev-vdW-DF2_zero_point_change_to_the_top_eV": 0.0, "rev-vdW-DF2_prefactor_over_the_top_at_300_°C_per_s": "1.7e+13", "log10_rate_constant_per_s": {"rev-vdW-DF2": [6.9, 8.0, 8.9], "r²SCAN+rVV10": [6.8, 7.9, 8.8], "optB88-vdW": [6.8, 8.0, 8.8], "RPBE": [7.8, 8.8, 9.5], "range": [1.0, 0.9, 0.7], "range_without_RPBE": [0.1, 0.1, 0.1]}}, "backward": {"rev-vdW-DF2_zero_point_change_to_the_top_eV": -0.03, "rev-vdW-DF2_prefactor_over_the_top_at_300_°C_per_s": "5.3e+12", "log10_rate_constant_per_s": {"rev-vdW-DF2": [-3.4, -0.5, 1.5], "r²SCAN+rVV10": [-5.2, -2.0, 0.2], "optB88-vdW": [-3.3, -0.5, 1.5], "RPBE": [-3.8, -0.9, 1.2], "range": [1.9, 1.5, 1.3], "range_without_RPBE": [1.9, 1.5, 1.3]}}, "from_the_gas": {"about": "Of an ideal gas that is trapped at every collision, and then either leaves or takes this step, on 15 sites a nm².", "collisions_per_site_and_s_at_10_Pa": [8400.0, 7600.0, 7100.0], "log10_chance_per_collision": {"rev-vdW-DF2": [0.0, 0.0, 0.0], "r²SCAN+rVV10": [0.0, 0.0, 0.0], "optB88-vdW": [0.0, 0.0, 0.0], "RPBE": [0.0, 0.0, 0.0], "range": [0.0, 0.0, 0.0], "range_without_RPBE": [0.0, 0.0, 0.0]}}}, "in_rev-vdW-DF2": {"apart": {"Al(Cp)*": "Al to 4 Al; C to 1 Al (×4)", "Al*": "Al to 4 Al", "(Cp)*": "C to 1 Al (×5)"}, "along_the_path": {"before": {"eV_against_the_top_on_the_structures_mesh": -0.11, "parting_Al1–C6_Å": 2.06, "bonded": "Al to 4 Al; C to 1 Al (×3)"}, "top": {"eV_against_the_top_on_the_structures_mesh": 0.0, "parting_Al1–C6_Å": 2.66, "bonded": "Al to 4 Al; C to 1 Al (×3)"}, "after": {"eV_against_the_top_on_the_structures_mesh": -1.34, "parting_Al1–C6_Å": 4.54, "bonded": "Al to 4 Al; C to 1 Al (×5)"}}, "at_the_top": {"bonds_to_the_slab_Å": {"Al1–Al(s)": [2.5, 2.54, 2.96, 3.05], "C2–Al(s)": [2.08], "C8–Al(s)": [2.11], "C10–Al(s)": [2.0]}, "own_bonds_Å": {"C2–C4": 1.47, "C4–C6": 1.38, "C6–C8": 1.49, "C2–C10": 1.57, "C8–C10": 1.57}, "bader_charge_e": -2.07, "bader_charges_e": {"Al1": -0.14, "C2": -0.55, "C4": -0.08, "C6": -0.19, "C8": -0.54, "C10": -0.6}, "work_function_eV": {"clean": 4.22, "with_it": 3.94}, "largest_move_of_a_slab_atom_Å": 0.26, "wavenumbers_cm-1": "27i 106 120 183 191 228 252 316 377 552 559 647 690 760 802 828 866 902 950 965 1000 1009 1057 1133 1201 1218 1303 1449 2891 2941 2951 2982 3082", "structure_Å": "Al1 0.00 0.00 1.70; C2 -3.55 3.00 2.03; H3 -4.11 3.77 2.57; C4 -2.26 2.67 2.65; H5 -1.57 3.42 3.06; C6 -2.07 1.31 2.73; H7 -1.33 0.87 3.41; C8 -3.16 0.55 2.06; H9 -3.49 -0.34 2.62; C10 -4.29 1.63 1.90; H11 -5.03 1.52 2.71; Al(s) -0.87 2.21 -0.06; Al(s) 1.61 0.84 -0.01; Al(s) -2.61 -0.12 0.14; Al(s) -0.27 -1.94 0.09; Al(s) -3.35 3.78 0.11; Al(s) -5.03 1.46 0.04"}}, "notes": ["No barrier was sought between the gas and its adsorbed state."], "notes_on_the_results": {"doubts": ["Al(Cp)* has a ring that lies on the slab, and holds its Al by only one carbon, so it's well on the way to splitting."]}, "run_times": ["a search for a fragment's poses with the learned potential PET-MAD (95 atoms): 574 s on 16 vCPUs (Intel Xeon).", "a search for a step's saddles with the learned potential PET-MAD, 2 runs (95 atoms): 1,590 to 1,675 s each on 16 vCPUs (Intel Xeon).", "rev-vdW-DF2 search for a saddle and its ends in our DFT code, with the learned potential PET-MAD choosing the steps, 3 runs (95 atoms): 435 to 840 s each on 16 vCPUs (AMD EPYC, Intel Xeon).", "rev-vdW-DF2 relaxation of a slab in our DFT code (84 atoms): 53 s on 16 vCPUs (Intel Xeon).", "rev-vdW-DF2 single point on a slab in our DFT code, with a search for lower electronic states, 3 runs (84 to 95 atoms): 25 to 516 s each on 16 vCPUs (AMD EPYC, Intel Xeon).", "r²SCAN+rVV10 single point on a slab in our DFT code, with a search for lower electronic states, 2 runs (84 to 95 atoms): 128 to 214 s each on 16 vCPUs (AMD EPYC, Intel Xeon).", "optB88-vdW single point on a slab in our DFT code, with a search for lower electronic states, 2 runs (84 to 95 atoms): 37 to 143 s each on 16 vCPUs (AMD EPYC, Intel Xeon).", "RPBE single point on a slab in our DFT code, with a search for lower electronic states, 2 runs (84 to 95 atoms): 46 to 58 s each on 16 vCPUs (AMD EPYC, Intel Xeon).", "searches for saddles and their ends with a learned potential, and not DFT (95 atoms): 20 s on one shared H100.", "rev-vdW-DF2 force constants of an adsorbate by finite differences in our DFT code, 2 runs (95 atoms): 499 to 812 s each on 16 vCPUs (AMD EPYC, Intel Xeon)."]}